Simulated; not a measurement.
{"formula": "PuIr2Si2", "space_group": "P4/nmm", "property": "surface energy and work function", "of": {"face": "(1 0 0)", "termination": "PuIr2Si2, with PuIr2Si2 at 2.06 Å beneath it as cut"}, "method": {"name": "r²SCAN on a slab", "program": "dft", "known_error": "In our r²SCAN tests on four faces of Fe and Ni, work functions were 0.25 to 1.0 eV too low, and Fe's mean surface energy matched measurement; other magnets' are untested."}, "notes": ["The slab was started in the crystal's magnetic order, and no other was tried at the face.", "Its f electrons can settle in other orbitals than the crystal's, which isn't checked directly. In our tests that moved a metal's surface energy by about 0.1 J/m², and made an oxide's far too high.", "The surface stress is rough: in our test on one face of a metal, it went from 0.8 to 1.9 N/m with the mesh and the thickness.", "The moments are sizes, for each element's outermost atoms, however deep those lie. Each is within a sphere whose radius is about 0.4 of its atom's shortest bond, so a change in that bond at the face changes the value by that alone.", "The cut breaks 14.8 Pu–Ir (3.18 to 3.26 Å), 14.8 Pu–Si (3.18 Å), 9.8 Ir–Si (2.41 to 2.42 Å) and 4.9 Ir–Ir (2.92 Å) bonds per nm², for the two new faces together.", "The slab is bare and stoichiometric. A learned potential (PET-OMat) chose its cut and starting positions, from which r²SCAN relaxed it. A reconstruction may have been missed, and no other thickness was tried.", "The values leave out spin–orbit coupling.", "The remaining notes are on the crystal's structure and ground state.", "A real form can lie above another if it is made at high pressure or temperature. DFT can also misrank two forms, as r²SCAN puts rutile above anatase, and hcp Co above bcc.", "A partly filled 5f shell has several states in r²SCAN, and a calculation can end in one that is up to 0.1 eV per atom above the lowest, with another gap and another ranking of the magnetic orders. In our tests, r²SCAN's volumes for metals with moments on plutonium ran from 6% too small to 10% too large.", "The ground state's moments on plutonium are the spins alone, without the orbital moments that spin–orbit coupling brings. The real moments on plutonium, and their order, may be quite different, and in many such metals they vanish.", "DFT can miss strong correlation in the 5f bands of plutonium, so the real states at the Fermi level may be quite different.", "r²SCAN can give a metal moments that are too large, or that the real one lacks, and can choose the wrong order."], "caution": "Some of these results are doubtful; see the notes after them.", "structure": {"origin_choice": 2, "cell": {"a": 4.139, "c": 9.815}, "sites": [["Pu", "2c", 0.25, 0.25, 0.2558], ["Ir", "2a", 0.75, 0.25, 0], ["Ir", "2c", 0.25, 0.25, 0.627], ["Si", "2b", 0.75, 0.25, 0.5], ["Si", "2c", 0.25, 0.25, 0.8701]], "relaxed_in": "r²SCAN", "starting_structure": "a calculated one from the Materials Project", "slab": {"atoms": 40, "thickness_A": 16.5, "surface_cell": {"a": 4.14, "b": 9.81, "gamma": 90.0}}}, "values": {"surface_energy_J_per_m2": 1.79, "work_function_eV": 4.21, "tensile_surface_stress_averaged_over_directions_N_per_m": 2.3, "outer_atoms_move_out_from_slab_middle_A": {"Pu": -0.05, "Ir": {"least": -0.28, "greatest": 0.13}, "Si": 0.07}, "moment_within_spheres_of_topmost_atoms_μB": {"Pu": 4.96}, "their_moment_within_spheres_in_the_crystal_μB": {"Pu": 4.75}}, "ground_state": {"method": "r²SCAN", "program": "dft", "energy_above_hull_meV_per_atom": 34, "magnetic_order": "antiferromagnetic"}, "notes_on_the_results": {"notes": ["The final run lies 0.02 J/m² above the end of the relaxation, so it may be in another state of its spins or orbitals, in which the atoms weren't relaxed.", "The final run leaves forces of up to 0.16 eV/Å, so the moves are rough.", "Another cut of this face gives 1.76 J/m².", "The remaining notes are on the crystal's structure and ground state.", "The crystal lies 34 meV per atom above another structure of this formula, one built by analogy with a form of UIr₂Si₂, in space group I4/mmm.", "In its magnetic order, a distortion strains the crystal by up to 0.3% and shifts atoms by up to 0.02 Å, which is averaged out in the structure that is given."]}, "run_times": {"this_property": ["The learned potential PET-OMat, first guess at the structure, which DFT may not use (20 atoms): 8 s on 4 vCPUs (Intel Xeon).", "The learned potential PET-OMat, screening and relaxations of candidate slabs, 4 runs: from 25 s (at most 96 atoms, 1 face) to 3.3 min (at most 96 atoms, 9 faces) on 16 vCPUs, summing to 7.1 min.", "r²SCAN relaxation in a fixed cell (40 atoms, 45 k-points, spin-polarised, cell with vacuum, 6 steps): 52 min on 16 vCPUs (Intel Xeon).", "r²SCAN relaxation in a fixed cell, 2 runs (spin-polarised, cell with vacuum): 2.5 min (40 atoms, 36 k-points, 6 steps) and 2.9 min (60 atoms, 20 k-points, 5 steps) on one H100 GPU.", "r²SCAN relaxation in a fixed cell (40 atoms, 36 k-points, spin-polarised, cell with vacuum, 5 steps): 2.0 h on 32 vCPUs (Intel Xeon).", "r²SCAN single point, 4 runs (spin-polarised, cell with vacuum): from 26 min (40 atoms, 98 k-points) to 85 min (40 atoms, 84 k-points) on 32 vCPUs (Intel Xeon), summing to 4.4 h.", "r²SCAN single point (20 atoms, 686 k-points, spin-polarised): 7.3 min on 16 vCPUs (Intel Xeon).", "r²SCAN single point, 2 runs (20 atoms, spin-polarised): 42 s (672 k-points) and 69 s (714 k-points) on one H100 GPU.", "r²SCAN single point, with its SCF unconverged, 2 runs (40 atoms, 84 k-points, spin-polarised, cell with vacuum): 25 to 61 min each on 16 vCPUs (Intel Xeon).", "r²SCAN relaxation in a fixed cell, with its SCF unconverged, 3 runs (spin-polarised, cell with vacuum): from 33 min (40 atoms, 36 k-points) to 3.8 h (60 atoms, 20 k-points) on 16 vCPUs (Intel Xeon), summing to 6.2 h.", "r²SCAN relaxation in a fixed cell, out of memory (60 atoms, 20 k-points, spin-polarised, cell with vacuum): 7 s on 32 vCPUs (Intel Xeon).", "Together these used 343 vCPU-hours and 7.3 min of an H100.", "These runs were for 5 cuts of its faces together."]}}